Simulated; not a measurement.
{"formula": "Bi6IrO12", "space_group": "R-3", "property": "electric field gradients and quadrupole couplings", "method": {"name": "r²SCAN", "program": "dft", "known_error": "These runs use the DFT code's usual PAW data, as the ground state did."}, "notes": ["Spin–orbit coupling is left out, which can move the gradients at and beside Bi and Ir. In our tests it moved some heavy elements' by next to nothing, and Bi's in Bi₂Se₃ by over half.", "The gradients are those of the magnetic state, whose order, uneven filling of the orbitals or slight distortion can give a site a gradient or an asymmetry that the structure's symmetry forbids. Where it makes a site's atoms differ, the largest is given. An NQR line leaves out the hyperfine field of that order, which would split it.", "The gradient at Ir depends on how its open d shell is filled, which spin–orbit coupling, left out here, can change. In our tests on four salts of Fe with nearly degenerate d orbitals, the splittings were mostly 1.6 to 3 times too large.", "The remaining notes are on the crystal's structure and ground state.", "The ground state's band edges weren't searched for again with spin–orbit coupling, so its gap with that may be too wide. The ground state's two gaps alone don't show whether spin–orbit coupling has inverted the bands.", "With spin–orbit coupling a gap in r²SCAN is usually too narrow, unless the bands are inverted, so it needn't be nearer the real one than the gap without.", "The magnetic orders were compared without spin–orbit coupling, which is strong on Ir, and can change which is lowest.", "r²SCAN can choose the wrong magnetic order, or give one to a crystal that really has none."], "caution": "Some of these results are doubtful; see the notes after them.", "structure": {"cell": {"a": 10.344, "c": 9.329}, "sites": [["Bi", "18f", 0.0484, 0.2416, 0.6583], ["Ir", "3a", 0, 0, 0], ["O", "18f", 0.0399, 0.2027, 0.3888], ["O", "18f", 0.0452, 0.1748, 0.8856]], "relaxed_in": "r²SCAN", "starting_structure": "a calculated one from the Alexandria database"}, "values": {"sites": {"Bi": {"Vzz_1e21_V_per_m2": -25.0, "asymmetry": 0.87, "Vzz_axis": "at right angles to c", "isotope": "209Bi", "quadrupole_coupling_size_MHz": 255, "highest_NQR_line_MHz": 39.7}, "Ir": {"Vzz_1e21_V_per_m2": 4.5, "asymmetry": 0.0, "isotope": "191Ir", "quadrupole_coupling_size_MHz": 88.7, "highest_NQR_line_MHz": 44.3}, "O1": {"Vzz_1e21_V_per_m2": -5.89, "asymmetry": 0.82, "isotope": "17O", "quadrupole_coupling_size_MHz": 3.65, "highest_NQR_line_MHz": 0.994}, "O2": {"Vzz_1e21_V_per_m2": 8.2, "asymmetry": 0.46, "isotope": "17O", "quadrupole_coupling_size_MHz": 5.08, "highest_NQR_line_MHz": 1.47}}}, "ground_state": {"method": "r²SCAN", "program": "dft", "energy_above_hull_meV_per_atom": 17, "magnetic_order": "antiferromagnetic"}, "notes_on_the_results": {"notes": ["The gradients are for atoms at rest. Vzz is the tensor's principal value of largest size. A coupling is the size of eQVzz/h, for the isotope's tabulated quadrupole moment Q (Stone, IAEA, INDC(NDS)-0833, 2021, and for Bi arXiv:2503.19488). A site's number counts its element's sites in the structure's order.", "By Löwdin's projections in the DFT code, Bi's p orbital along the axis of Vzz holds 0.62 electrons, and the two across it 0.52 each on average. These counts move charge from anions to cations, so they compare only between sites with like neighbours, and to about 0.03 electron. In our tests an imbalance of under 0.2 electron followed the gradient poorly.", "The gradient at Ir is less sure than the known error says.", "Where the asymmetry is near 1, Vzz's sign and axis say little.", "The remaining notes are on the crystal's structure and ground state.", "Without a U, the gap in r²SCAN of a compound with moments on an open d shell can be several times too narrow."]}, "run_times": {"this_property": ["r²SCAN single point with electric field gradients (38 atoms, 81 k-points, spin-polarised): 54 s on 16 vCPUs (Intel Xeon).", "r²SCAN single point (38 atoms, 81 k-points, spin-polarised): 25 s on 16 vCPUs (AMD EPYC).", "Together these used 21 vCPU-minutes."]}}